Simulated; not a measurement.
{"material": "amorphous SiO₂/largely crystalline HfO₂ with an oxide layer of 75% Mg and 25% Y", "family": "dipole layers between amorphous silica and largely crystalline hafnia", "design": {"dopant": "Mg", "codopant": "Y", "share": 25}, "added_cations_1e14_per_cm2": {"Mg": 5.44, "Y": 1.81}, "method": "Learned potentials made this structure. NEP89 quenched the two films, and PET-MAD relaxed them, and then, with every mass set to 25 u, melted the middle of the stack at 5000 K, held it at 3200 K for 4.5 ps, cooled it to 1400 K in 9 ps and then to 100 K, and relaxed it. r²SCAN at 500 eV (PAW, Γ point, dipole correction) then relaxed it for up to 12 steps, towards 0.12 eV/Å. Atoms tagged 0 stayed where the potentials put them, and those tagged 2 moved as one body. The undoped stacks' and crystalline oxides' values were calculated beforehand in the DFT code, with the same PAW files. A threshold shift is the vacuum step of a blank, which is the same stack with a layer of HfO₂, less this stack's.", "check_against_measurements": "This method missed its check: for six elements, differences between mean shifts were 0.32 V off, where 0.25 was allowed and predicting no change gives 0.44. That supports a large change's direction, and not its size. The other quantities are unchecked. Measured with Y alone, in other stacks: −0.14 V for 0.1 nm of its oxide, and −0.22 V for 0.7 nm (Zheng et al., IEEE Transactions on Electron Devices, 2022).", "limits": "There is no silicon channel, gate metal or fixed charge, and the layer was put at the interface by hand. The potentials have no explicit long-range electrostatics. PET-MAD's energies favour large dipoles more than r²SCAN's do, so it probably exaggerates differences between layers. The slab's free faces can set its gap. The melt's height is fixed by an assumed volume for each oxide, which the added thickness mostly repeats.", "note": "This is one small glass. Its step scatters from glass to glass by 0.6 to 1.2 V, depending on the layer, so only the mean of many is a prediction. A state's shares are as the DFT code divides it among the atoms, and another division would give other shares.", "zero_of_the_shifts": "The blank only adds HfO₂ to HfO₂, which should shift nothing, yet its vacuum step lies 0.26 ± 0.05 V from that of the stack with no layer, for an unknown cause. So the zero of these shifts is unsure by about that much, and those from the blank were mostly more negative than the measured ones.", "threshold_shift_of_all_cells_V": {"mean": -0.3, "standard_error": 0.068, "cells": 128, "mean_from_the_stack_with_no_layer": -0.035}, "r2SCAN": {"vacuum_step_hafnia_less_silica_eV": -2.181, "slab_gap_eV": 3.37, "highest_filled_state_shares": {"O": 0.94, "Si": 0.04, "Hf": 0.0, "Y": 0.0, "Mg": 0.02}, "lowest_empty_state_shares": {"O": 0.4, "Si": 0.0, "Hf": 0.6, "Y": 0.0, "Mg": 0.0}, "threshold_shift_V": 0.563, "largest_force_left_eV_per_angstrom": 0.281, "dopants": {"Mg": {"effective_coordination_number": 3.98, "oxygen_bond_angstrom": 2.011, "share_of_its_oxygens_on_Si": 0.71, "share_of_its_oxygens_on_Hf": 0.52}, "Y": {"effective_coordination_number": 6.21, "oxygen_bond_angstrom": 2.325, "share_of_its_oxygens_on_Si": 0.18, "share_of_its_oxygens_on_Hf": 0.82}}, "Si_O_Si_bridges": 41, "oxygens_on_one_Si": 14, "O_O_bonds": 0}, "structure_from_the_learned_potentials": {"cell_angstrom": [10.5, 10.5, 28.0], "elements": "O O O O Si O Si O O O O O Si O O Si Si Si O Si Si O O O Si O Si O O Si O O O Si O O O O O Si Si O O Si O O O O O Si Si O O O O O O Si Si O Si O O O Si Si O O Si O O Si O O Hf Hf O O O O O O O O O Hf Hf O Hf O Hf Hf Hf Hf O O Hf O Hf O O O O O O O O Hf Hf O Hf Hf Hf O O O Hf O O O O O O Hf O Hf O O O O O O Hf Hf O O O Hf O O O O Hf Hf Y Mg O O O O Mg Y O O Mg O Mg Mg Mg O O", "tags": "10110000110111101011100100001110110111110001000101110100000011100101001011211212112221121211122221221211121222221122222121121111121221211112221211111111111111111", "positions_angstrom": [[3.49, 8.247, 10.101], [8.443, 6.073, 7.612], [3.103, 8.331, 15.072], [5.553, 0.606, 11.864], [9.724, 2.888, 8.093], [2.887, 0.908, 7.798], [4.263, 3.494, 6.765], [10.034, 6.24, 5.602], [8.511, 0.233, 12.972], [1.468, 3.448, 12.226], [4.219, 4.968, 6.098], [8.988, 6.539, 10.185], [3.347, 1.852, 9.024], [3.964, 5.493, 10.492], [0.849, 9.187, 9.882], [7.697, 0.242, 5.623], [1.651, 1.959, 11.625], [8.454, 5.959, 5.978], [7.0, 7.255, 11.946], [3.587, 6.91, 14.423], [6.25, 7.447, 13.387], [3.634, 6.554, 7.96], [2.22, 6.694, 5.796], [9.865, 2.33, 14.009], [1.938, 1.7, 6.711], [7.77, 4.581, 5.388], [6.352, 8.117, 5.882], [4.83, 7.526, 5.738], [7.748, 4.335, 9.749], [5.89, 0.677, 10.255], [8.787, 5.344, 12.573], [3.028, 2.708, 6.009], [8.911, 8.868, 8.819], [8.801, 5.392, 9.049], [8.655, 2.882, 6.906], [9.153, 2.043, 9.343], [4.404, 3.073, 12.539], [6.721, 6.25, 14.38], [2.156, 2.114, 10.091], [8.056, 2.825, 10.268], [7.491, 9.409, 8.266], [9.236, 10.458, 5.179], [0.541, 7.594, 7.697], [9.384, 1.531, 12.672], [6.641, 9.567, 5.15], [3.904, 3.24, 8.358], [10.012, 4.357, 8.728], [6.674, 9.935, 9.596], [6.643, 8.289, 7.465], [3.313, 6.623, 9.609], [8.559, 6.727, 11.742], [1.765, 8.768, 12.245], [7.672, 0.173, 7.257], [0.87, 10.369, 14.379], [0.144, 10.117, 7.464], [0.609, 8.67, 5.295], [5.844, 3.1, 6.594], [0.024, 8.908, 8.545], [0.727, 7.261, 6.096], [7.322, 1.73, 5.071], [1.951, 8.276, 10.722], [0.248, 1.092, 11.829], [1.7, 6.721, 10.197], [1.306, 0.767, 5.539], [0.179, 10.134, 5.834], [4.336, 1.523, 12.761], [0.671, 2.4, 7.512], [9.421, 7.706, 12.72], [3.73, 6.478, 6.363], [7.495, 7.1, 5.336], [4.446, 0.9, 9.66], [7.357, 3.101, 5.977], [6.674, 8.828, 14.187], [7.505, 1.447, 18.615], [7.574, 7.109, 22.501], [1.175, 3.359, 18.821], [0.212, 5.26, 19.314], [8.722, 1.859, 22.929], [0.135, 3.424, 17.049], [9.048, 3.61, 21.116], [5.083, 1.9, 19.217], [2.229, 8.345, 18.374], [3.471, 5.355, 22.927], [1.074, 3.606, 20.923], [1.035, 8.858, 22.882], [0.393, 1.297, 15.567], [6.011, 5.541, 16.412], [8.723, 8.857, 22.929], [8.892, 6.324, 14.502], [6.322, 3.611, 20.917], [1.88, 10.364, 18.886], [6.61, 3.322, 18.749], [0.566, 7.249, 18.71], [7.574, 3.609, 22.503], [3.477, 8.862, 22.926], [6.281, 8.86, 22.87], [4.913, 8.861, 21.396], [2.709, 4.07, 17.74], [10.165, 8.86, 21.407], [3.476, 1.86, 22.925], [10.344, 9.147, 19.263], [3.793, 3.609, 21.108], [2.796, 0.999, 12.36], [0.733, 6.26, 17.012], [0.696, 0.339, 17.389], [3.798, 7.11, 21.116], [9.029, 7.96, 15.539], [4.913, 1.861, 21.396], [7.577, 0.108, 22.502], [1.032, 1.861, 22.884], [10.165, 1.86, 21.408], [2.327, 3.608, 22.506], [9.218, 0.339, 18.351], [3.693, 10.444, 17.83], [9.046, 7.112, 21.111], [6.277, 5.36, 22.873], [2.327, 7.109, 22.507], [6.324, 7.108, 20.915], [1.076, 7.112, 20.922], [8.014, 5.2, 16.075], [3.797, 0.112, 21.109], [10.236, 1.816, 19.348], [7.719, 9.338, 18.333], [2.331, 0.109, 22.508], [6.39, 7.539, 16.919], [5.865, 0.061, 18.573], [6.078, 5.546, 18.577], [4.65, 7.345, 13.246], [8.901, 6.878, 18.374], [1.029, 5.364, 22.874], [5.644, 3.564, 16.951], [8.719, 5.362, 22.926], [4.91, 5.359, 21.398], [6.989, 7.386, 18.868], [6.281, 1.862, 22.87], [8.378, 4.011, 18.598], [4.173, 6.096, 15.765], [9.47, 5.064, 17.407], [10.414, 5.101, 14.733], [9.05, 0.109, 21.117], [1.075, 0.108, 20.927], [6.324, 0.108, 20.916], [7.565, 9.181, 16.14], [10.161, 5.362, 21.402], [1.838, 4.702, 15.768], [2.692, 9.836, 13.749], [2.406, 1.807, 18.992], [6.013, 10.425, 16.614], [2.113, 2.33, 15.61], [6.689, 2.05, 10.091], [10.414, 9.373, 12.924], [3.747, 2.176, 17.182], [8.904, 0.29, 16.345], [4.636, 0.697, 14.11], [6.533, 0.092, 13.468], [8.651, 2.715, 11.791], [3.262, 4.629, 12.09], [10.272, 4.106, 13.031], [3.63, 8.637, 16.984], [5.321, 8.725, 19.287], [2.652, 5.75, 13.795]]}, "structure_after_r2SCAN": {"cell_angstrom": [10.5, 10.5, 28.0], "elements": "O O O O Si O Si O O O O O Si O O Si Si Si O Si Si O O O Si O Si O O Si O O O Si O O O O O Si Si O O Si O O O O O Si Si O O O O O O Si Si O Si O O O Si Si O O Si O O Si O O Hf Hf O O O O O O O O O Hf Hf O Hf O Hf Hf Hf Hf O O Hf O Hf O O O O O O O O Hf Hf O Hf Hf Hf O O O Hf O O O O O O Hf O Hf O O O O O O Hf Hf O O O Hf O O O O Hf Hf Y Mg O O O O Mg Y O O Mg O Mg Mg Mg O O", "tags": "10110000110111101011100100001110110111110001000101110100000011100101001011211212112221121211122221221211121222221122222121121111121221211112221211111111111111111", "positions_angstrom": [[3.522, 8.321, 10.015], [8.443, 6.073, 7.612], [3.574, 8.47, 14.797], [5.708, 0.54, 12.008], [9.724, 2.888, 8.093], [2.887, 0.908, 7.798], [4.263, 3.494, 6.765], [10.034, 6.24, 5.602], [8.879, 0.27, 13.164], [1.872, 3.493, 12.267], [4.219, 4.968, 6.098], [9.257, 6.556, 10.006], [3.464, 1.809, 9.01], [4.261, 5.631, 10.405], [0.861, 9.135, 9.877], [7.697, 0.242, 5.623], [1.99, 1.976, 11.709], [8.454, 5.959, 5.978], [7.361, 7.286, 11.726], [4.121, 7.05, 14.226], [6.727, 7.545, 13.198], [3.634, 6.554, 7.96], [2.22, 6.694, 5.796], [10.28, 2.42, 13.995], [1.938, 1.7, 6.711], [7.77, 4.581, 5.388], [6.352, 8.117, 5.882], [4.83, 7.526, 5.738], [7.835, 4.353, 9.871], [6.011, 0.656, 10.373], [9.187, 5.35, 12.398], [3.028, 2.708, 6.009], [8.914, 8.858, 8.793], [8.822, 5.379, 9.016], [8.655, 2.882, 6.906], [9.187, 2.047, 9.356], [4.747, 3.183, 12.365], [7.24, 6.314, 14.152], [2.361, 2.058, 10.152], [8.186, 2.832, 10.375], [7.491, 9.409, 8.266], [9.236, 10.458, 5.179], [0.541, 7.594, 7.697], [9.73, 1.554, 12.727], [6.641, 9.567, 5.15], [3.904, 3.24, 8.358], [10.012, 4.357, 8.728], [6.75, 9.93, 9.642], [6.643, 8.289, 7.465], [3.446, 6.686, 9.587], [8.88, 6.72, 11.544], [1.873, 8.722, 12.195], [7.672, 0.173, 7.257], [1.262, 10.435, 14.238], [0.144, 10.117, 7.464], [0.609, 8.67, 5.295], [5.844, 3.1, 6.594], [0.024, 8.908, 8.545], [0.727, 7.261, 6.096], [7.322, 1.73, 5.071], [2.003, 8.255, 10.67], [0.568, 1.163, 11.852], [1.857, 6.667, 10.228], [1.306, 0.767, 5.539], [0.179, 10.134, 5.834], [4.704, 1.696, 12.829], [0.671, 2.4, 7.512], [9.764, 7.69, 12.458], [3.73, 6.478, 6.363], [7.495, 7.1, 5.336], [4.628, 0.934, 9.651], [7.357, 3.101, 5.977], [7.169, 8.883, 14.023], [8.403, 1.455, 18.305], [8.592, 7.081, 22.126], [2.126, 3.346, 18.416], [1.132, 5.23, 18.922], [9.74, 1.831, 22.553], [0.942, 3.404, 16.718], [10.066, 3.582, 20.74], [5.992, 1.878, 18.856], [3.135, 8.312, 18.038], [4.49, 5.327, 22.551], [2.092, 3.578, 20.548], [2.053, 8.83, 22.506], [1.016, 1.403, 15.408], [6.656, 5.614, 16.142], [9.741, 8.829, 22.554], [9.429, 6.397, 14.216], [7.341, 3.583, 20.541], [2.84, 10.355, 18.493], [7.477, 3.316, 18.35], [1.479, 7.214, 18.332], [8.592, 3.581, 22.127], [4.496, 8.834, 22.55], [7.3, 8.832, 22.495], [5.932, 8.833, 21.02], [3.567, 4.039, 17.212], [11.184, 8.831, 21.031], [4.495, 1.831, 22.55], [11.262, 9.105, 18.92], [4.812, 3.581, 20.733], [3.172, 1.074, 12.502], [1.583, 6.251, 16.633], [1.563, 0.315, 17.091], [4.816, 7.082, 20.74], [9.84, 8.196, 14.945], [5.931, 1.833, 21.02], [8.595, 0.08, 22.127], [2.051, 1.832, 22.508], [11.183, 1.832, 21.032], [3.345, 3.58, 22.13], [10.117, 0.312, 18.128], [4.65, 10.373, 17.403], [10.064, 7.084, 20.735], [7.295, 5.332, 22.498], [3.345, 7.081, 22.131], [7.342, 7.08, 20.539], [2.094, 7.084, 20.547], [8.663, 5.388, 15.873], [4.815, 0.084, 20.734], [11.192, 1.82, 18.991], [8.577, 9.346, 17.972], [3.35, 0.08, 22.132], [7.214, 7.623, 16.612], [6.737, 0.085, 18.184], [6.852, 5.574, 18.279], [5.136, 7.476, 13.03], [9.797, 6.902, 17.979], [2.048, 5.335, 22.499], [6.466, 3.599, 16.565], [9.738, 5.334, 22.55], [5.929, 5.33, 21.022], [7.885, 7.378, 18.505], [7.299, 1.834, 22.494], [9.224, 4.054, 18.237], [4.843, 6.447, 15.614], [10.288, 5.086, 16.999], [10.911, 5.151, 14.57], [10.068, 0.081, 20.741], [2.094, 0.08, 20.551], [7.343, 0.08, 20.541], [8.404, 9.259, 15.84], [11.179, 5.334, 21.026], [2.506, 4.601, 15.357], [2.872, 9.744, 13.47], [3.354, 1.788, 18.518], [6.955, 10.639, 16.153], [2.805, 2.31, 15.222], [6.83, 2.027, 10.335], [10.561, 9.284, 13.188], [4.629, 2.093, 16.532], [9.736, 0.348, 16.167], [5.25, 1.328, 14.302], [6.869, 0.294, 13.805], [8.914, 2.698, 11.847], [3.624, 4.704, 11.933], [10.616, 4.091, 12.895], [4.467, 8.49, 16.618], [6.258, 8.738, 18.944], [3.25, 5.822, 13.647]]}, "run_times": ["melt and quench of 2 cells with the learned potential PET-MAD, 64 runs (161 atoms): 2,203 to 5,291 s each on 4 vCPUs (AMD EPYC, Intel Xeon).", "r²SCAN relaxation, 128 runs (161 atoms): 107 to 1,640 s each on 16 vCPUs (AMD EPYC, Intel Xeon).", "HSE06 single point, 4 runs (161 atoms): 355 to 599 s each on 16 vCPUs (AMD EPYC)."]}